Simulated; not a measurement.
{"formula": "Zr6Co16Si7", "space_group": "Fm-3m", "property": "magnetocrystalline anisotropy and orbital moments", "method": {"name": "r²SCAN with spin–orbit coupling, by second variation with a local stand-in for r²SCAN's exchange–correlation kernel in the spins' response", "program": "dft", "known_error": "We haven't tested its orbital moments against measurements."}, "notes": ["Orbital moments are means over a site's atoms, within atomic spheres, in second variation, and positive where parallel to the atom's spin.", "The finest k-mesh has 125 points, with 200 empty bands and a smearing of 0.1 eV.", "The remaining notes are on the crystal's structure and ground state.", "r²SCAN can give a metal moments that are too large, or that the real one lacks, and can choose the wrong order."], "values": {"anisotropy_constant_MJ_per_m3": null, "orbital_moments_μB": {"spins along a": {"Co1": 0.033, "Co2": 0.04}}}, "structure": {"cell": {"a": 11.376}, "sites": [["Zr", "24e", 0.291, 0, 0], ["Co", "32f", 0.12, 0.12, 0.12], ["Co", "32f", 0.3265, 0.3265, 0.3265], ["Si", "4a", 0, 0, 0], ["Si", "24d", 0, 0.25, 0.25]], "relaxed_in": "r²SCAN", "starting_structure": "a calculated one from the Materials Project"}, "ground_state": {"method": "r²SCAN", "program": "dft", "energy_above_hull_meV_per_atom": 0, "magnetic_order": "antiferromagnetic"}, "notes_on_the_results": {"notes": ["In the calculated order, spins are parallel out to 2.50 Å, and opposed in all of the Co1–Co1 pairs at 2.73 Å and in none at 3.86 Å. An element's sites are numbered as they come in the structure. The real crystal's pattern can be another.", "Spin–orbit coupling is added to the collinear state by second variation. In r²SCAN the spin moments within atomic spheres are Co1 ±0.79, Co2 ±1.22 μB.", "The crystal and its order are cubic, so to second order in the coupling no direction is favoured. The fourth-order constant that is left isn't calculated. In a metal it is usually some hundredths of a MJ/m³, but can be much more where an atom has a large orbital moment."]}, "run_times": {"this_property": ["r²SCAN single point with force-theorem magnetic anisotropy (29 atoms, 5×5×5 k-mesh, spin-polarised): 1.8 min on 16 vCPUs (AMD EPYC)."]}}